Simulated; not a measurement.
{"formula": "LiRuF4", "space_group": "P2_1/c", "property": "effective masses", "method": {"name": "r²SCAN without spin–orbit coupling or phonons, as the bare bands' conductivity masses, averaged over each edge's carriers at 300 K", "program": "The DFT code and BoltzTraP2 26.3.1"}, "notes": ["A carrier's mass is the harmonic mean over directions.", "The distance to the next band is the least at one k-point, among the states within 0.1 eV of the edge.", "A density-of-states mass is that of one band with both spins which would hold as many carriers.", "The moments are held in their order, which a real crystal may have lost at 300 K. Another order, even of nearly the same energy, can halve or double a heavy mass.", "Values are capped at 50 mₑ. A heavier mass is only rough, and the interpolation's noise can make it far too light.", "Coordinates of k are in the reciprocal axes of the conventional cell.", "The remaining notes are on the crystal's structure and ground state.", "r²SCAN can choose the wrong magnetic order, or give one to a crystal that really has none."], "caution": "Some of these results are doubtful; see the notes after them.", "structure": {"cell": {"a": 5.51, "b": 4.726, "c": 5.549, "beta": 112.4}, "sites": [["Li", "2a", 0, 0, 0], ["Ru", "2d", 0.5, 0, 0.5], ["F", "4e", 0.1521, 0.1788, 0.3573], ["F", "4e", 0.3592, 0.6784, 0.6365]], "relaxed_in": "r²SCAN", "starting_structure": "a calculated one from the Alexandria database"}, "values": {"electron_mass_mₑ": 20, "electron_masses_by_direction_mₑ": {"along b": 14, "at 8° from c": 20, "at 8° from the normal to the bc plane": 32}, "electron_density_of_states_mass_mₑ": 15, "effective_density_of_conduction_states_at_300_K_per_cm3": 1.5e+21, "conduction_bottom_at": "zone-boundary point k = (0, 0.5, 0)", "distance_to_the_next_conduction_band_of_its_spin_eV": 0.0, "distance_to_the_conduction_bottom_of_the_other_spin_eV": 0.58, "hole_mass_mₑ": 16, "hole_masses_by_direction_mₑ": {"along c": 11, "along b": 12, "normal to the bc plane": "over 50"}, "hole_density_of_states_mass_mₑ": 20, "effective_density_of_valence_states_at_300_K_per_cm3": 2.3e+21, "valence_top_at": "near k = (0.15, 0.01, −0.47)", "distance_to_the_next_valence_band_of_its_spin_eV": 0.0, "distance_to_the_valence_top_of_the_other_spin_eV": 0.26}, "ground_state": {"method": "r²SCAN", "program": "dft", "energy_above_hull_meV_per_atom": 34, "magnetic_order": "ferromagnetic", "kind_of_order_is_decided_in_this_method": false}, "notes_on_the_results": {"notes": ["Two bands of one spin meet at the conduction bottom, to within 5 meV.", "Holes, whose edge lies at a point near k = (0.15, 0.01, −0.47): 11.0 mₑ along c, 12.3 along b and 51 normal to the bc plane, with a harmonic mean of 15.6. Their density-of-states mass, that of one band with both spins which would hold as many carriers as all their valleys do, is 20.3 mₑ. At the edge's own wavevector, the next band of its spin lies 0.07 eV lower. Among the states within 0.1 eV of the edge, that vertical distance falls to zero. The other spin's edge lies about 0.26 eV lower.", "HSE06 puts the valence top near k = (0.53, 0, −0.13), so the holes' masses may differ from these.", "The gap of these bands, 0.99 eV, is well under HSE06's, 2.83, so their edges may be other states than the real ones, or have other shapes.", "The remaining notes are on the crystal's structure and ground state.", "The magnetic order is undecided, since the lowest states are too close to rank with confidence.", "Without a U, the gap in r²SCAN of a compound with moments on an open d shell can be several times too narrow.", "The ground state leaves out spin–orbit coupling, which is strong on Ru, and can change or remove the moments, and with them the order and any gap."], "on_the_method": {"known_error": "We have no test on magnets or on bands as narrow as its electrons' and holes', whose masses depend strongly on the functional, and whose real carriers often hop as small polarons."}}, "run_times": {"this_property": ["r²SCAN single point with band energies, 6 runs (12 atoms, 288 k-points, spin-polarised): from 11 s (bands at 2 k-points) to 41 s (bands at 320 k-points) on 16 vCPUs (Intel Xeon), summing to 2.3 min.", "BoltzTraP2, band interpolation and Boltzmann transport (12 atoms, 9 bands, 651 irreducible k-points): 14 s on 4 vCPUs (Intel Xeon).", "Together these used 38 vCPU-minutes."]}}